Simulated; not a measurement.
{"formula": "BaMg2FeH8", "space_group": "P-3m1", "property": "band gap under pressure", "method": {"name": "r²SCAN, from cells of slightly less and more volume with the shape and atoms relaxed, at 0 K", "program": "dft", "known_error": "In our tests of r²SCAN on nine mostly stiff crystals without moments, the gap's dE/d ln V was on average 1.0 eV from the measured one and its dE/dP 7 meV per GPa, though a soft crystal's error per GPa can be many times that."}, "notes": ["The remaining notes are on the crystal's structure and ground state.", "The gap in r²SCAN is typically 20 to 30% too narrow, by our tests."], "caution": "Some of these results are doubtful; see the notes after them.", "values": {"gap_slope_with_pressure_meV_per_GPa": 17.5, "gap_slope_with_log_volume_eV": -0.97, "least_direct_gap_slope_with_log_volume_eV": -1.34, "hydrostatic_bulk_modulus_GPa": 55.2}, "structure": {"cell": {"a": 4.533, "c": 6.911}, "sites": [["Ba", "1a", 0, 0, 0], ["Mg", "2d", "1/3", "2/3", 0.389], ["Fe", "1b", 0, 0, 0.5], ["H", "2d", "1/3", "2/3", 0.1125], ["H", "6i", 0.1598, 0.8402, 0.6353]], "relaxed_in": "r²SCAN", "starting_structure": "a calculated one from the Materials Project"}, "ground_state": {"method": "r²SCAN", "program": "dft", "energy_above_hull_meV_per_atom": 0, "band_gap_eV": 1.92, "magnetic_order": "none"}, "notes_on_the_results": {"notes": ["With 2% less and more volume (steps of 0.02 in ln V), and the shape and atoms relaxed, the pressure changes by +1.15 and −1.06 GPa, which is a bulk modulus of 55.2 GPa. Each 1% of volume changes a by 0.30% and c by 0.40%.", "The r²SCAN gap changes by +19 meV when squeezed and by −20 meV when stretched, so dE/d ln V is −0.97 eV and dE/dP is 17.5 meV per GPa.", "The least direct gap changes by +26 meV when squeezed and by −27 meV when stretched, so its dE/d ln V is −1.34 eV and its dE/dP is 24.3 meV per GPa.", "A slope of under 1 eV in the volume is within the method's error, so even its sign is unsure."]}, "run_times": {"this_property": ["r²SCAN relaxation in a fixed cell, 5 runs (12 atoms, 384 k-points): from 7 s (1 step) to 11 s (5 steps) on 16 vCPUs (AMD EPYC), summing to 44 s.", "r²SCAN single point with band energies, 3 runs (12 atoms, 100 k-points, bands at 46 k-points): 8 s each on 4 vCPUs (AMD EPYC), summing to 24 s.", "Together these used 13 vCPU-minutes."]}}